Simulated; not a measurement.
{"formula": "Rb2RhF8", "space_group": "C2/m", "property": "a calculation that gave no result", "of": {"calculation": "magnetocrystalline anisotropy", "settings": {"functional": "r2SCAN", "self-consistent": false}}, "method": {"name": "magnetocrystalline anisotropy, for the crystal as relaxed in r²SCAN", "program": "dft"}, "notes": ["The remaining notes are on the crystal's structure and ground state.", "r²SCAN can choose the wrong magnetic order, or give one to a crystal that really has none."], "caution": "The crystal's structure or ground state is in some doubt; see the notes after the results.", "structure": {"cell": {"a": 11.535, "b": 8.257, "c": 5.07, "beta": 114.02}, "sites": [["Rb", "4i", 0.3282, 0, 0.6998], ["Rh", "2a", 0, 0, 0], ["F", "4i", 0.094, 0, 0.7831], ["F", "4i", 0.4329, 0, 0.3017], ["F", "8j", 0.1092, 0.1599, 0.2394]], "relaxed_in": "r²SCAN", "starting_structure": "a calculated one from the Alexandria database"}, "ground_state": {"method": "r²SCAN", "program": "dft", "energy_above_hull_meV_per_atom": 40, "magnetic_order": "antiferromagnetic", "kind_of_order_is_decided_in_this_method": false}, "notes_on_the_results": {"notes": ["The anisotropy is not settled, since second variation comes out unstable, and self-consistent runs alone aren't made for an order of so low a symmetry. The finest k-mesh has 45 points, with a smearing of 0.05 eV. An unstable response may be the method's fault, or the calculated collinear order may be no minimum.", "The remaining notes are on the crystal's structure and ground state.", "The magnetic order is undecided, since the lowest states are too close to rank with confidence.", "The gap depends on the order: in r²SCAN and on the same k-points, another state, with a net moment of 3.0 μB per formula unit, has a gap that is 0.08 eV narrower.", "Without a U, the gap in r²SCAN of a compound with moments on an open d shell can be several times too narrow.", "The ground state leaves out spin–orbit coupling, which is strong on Rh, and can change or remove the moments, and with them the order and any gap."]}, "run_times": {"this_calculation": ["r²SCAN single point with force-theorem magnetic anisotropy, stopped by an error, 3 runs (22 atoms, 45 k-points, spin-polarised): 67 s to 2.0 min each on 16 vCPUs, summing to 4.3 min.", "r²SCAN single point (22 atoms, 45 k-points, spin-polarised): 22 s on 16 vCPUs (Intel Xeon).", "pymatgen, Ewald sums of magnetic dipoles: 1 s on 4 vCPUs (Intel Xeon).", "Together these used 75 vCPU-minutes."]}}